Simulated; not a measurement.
{"material": "amorphous SiO₂/largely crystalline HfO₂ with an oxide layer of 75% Sr and 25% Ga", "family": "dipole layers between amorphous silica and largely crystalline hafnia", "design": {"dopant": "Sr", "codopant": "Ga", "share": 25}, "added_cations_1e14_per_cm2": {"Ga": 1.81, "Sr": 5.44}, "method": "Learned potentials made this structure. NEP89 quenched the two films, and PET-MAD relaxed them, and then, with every mass set to 25 u, melted the middle of the stack at 5000 K, held it at 3200 K for 4.5 ps, cooled it to 1400 K in 9 ps and then to 100 K, and relaxed it. r²SCAN at 500 eV (PAW, Γ point, dipole correction) then relaxed it for up to 12 steps, towards 0.12 eV/Å. Atoms tagged 0 stayed where the potentials put them, and those tagged 2 moved as one body. The undoped stacks' and crystalline oxides' values were calculated beforehand in the DFT code, with the same PAW files. A threshold shift is the vacuum step of a blank, which is the same stack with a layer of HfO₂, less this stack's.", "check_against_measurements": "This method missed its check: for six elements, differences between mean shifts were 0.32 V off, where 0.25 was allowed and predicting no change gives 0.44. That supports a large change's direction, and not its size. The other quantities are unchecked. No measured shift was compared for Ga. Measured with Sr alone, in other stacks: the most negative of five caps of unknown dose (Kirsch et al., Applied Physics Letters, 2008), whose shifts were 0.25 to 0.6 V in size (Sivasubramani et al., VLSI Symposium 2007).", "limits": "There is no silicon channel, gate metal or fixed charge, and the layer was put at the interface by hand. The potentials have no explicit long-range electrostatics. PET-MAD's energies favour large dipoles more than r²SCAN's do, so it probably exaggerates differences between layers. The slab's free faces can set its gap. The melt's height is fixed by an assumed volume for each oxide, which the added thickness mostly repeats.", "note": "This is one small glass. Its step scatters from glass to glass by 0.6 to 1.2 V, depending on the layer, so only the mean of many is a prediction. A state's shares are as the DFT code divides it among the atoms, and another division would give other shares.", "zero_of_the_shifts": "The blank only adds HfO₂ to HfO₂, which should shift nothing, yet its vacuum step lies 0.26 ± 0.05 V from that of the stack with no layer, for an unknown cause. So the zero of these shifts is unsure by about that much, and those from the blank were mostly more negative than the measured ones.", "threshold_shift_of_all_cells_V": {"mean": -0.777, "standard_error": 0.074, "cells": 128, "mean_from_the_stack_with_no_layer": -0.512}, "r2SCAN": {"vacuum_step_hafnia_less_silica_eV": -1.083, "slab_gap_eV": 4.174, "highest_filled_state_shares": {"Si": 0.04, "O": 0.95, "Hf": 0.0, "Sr": 0.01, "Ga": 0.0}, "lowest_empty_state_shares": {"Si": 0.02, "O": 0.45, "Hf": 0.49, "Sr": 0.03, "Ga": 0.01}, "threshold_shift_V": -1.222, "largest_force_left_eV_per_angstrom": 0.148, "dopants": {"Ga": {"effective_coordination_number": 3.92, "oxygen_bond_angstrom": 1.866, "share_of_its_oxygens_on_Si": 0.5, "share_of_its_oxygens_on_Hf": 0.38}, "Sr": {"effective_coordination_number": 5.14, "oxygen_bond_angstrom": 2.536, "share_of_its_oxygens_on_Si": 0.64, "share_of_its_oxygens_on_Hf": 0.44}}, "Si_O_Si_bridges": 40, "oxygens_on_one_Si": 16, "O_O_bonds": 0}, "structure_from_the_learned_potentials": {"cell_angstrom": [10.5, 10.5, 29.0], "elements": "Si O Si Si Si O O Si O O Si O O O O O Si O Si O O O O Si O Si Si O O O O Si O O O Si Si Si O O O Si Si Si Si O Si O O O O O O Si O O Si O O O O O O O O O Si O O Si O O Hf Hf O O O O Hf O Hf O O O O O O O Hf O O O O Hf Hf O O O Hf Hf O O Hf Hf O O O Hf O O O O O O O Hf Hf O Hf O O O O O O O O Hf O Hf O Hf Hf O O Hf O Hf O Hf O Hf Hf O O Sr O O Sr O O Ga Sr O Sr Sr O O Sr Ga O", "tags": "00010100000110000111010101100011010000111011011010101100001101001110101121222121112211121121222212212221221122112221221111221112121121122122111111111111111111111", "positions_angstrom": [[4.517, 4.554, 6.235], [3.075, 4.313, 6.928], [4.161, 9.939, 6.252], [8.837, 6.111, 16.544], [8.043, 7.101, 6.318], [4.383, 1.074, 10.231], [4.951, 3.144, 5.579], [3.866, 0.668, 8.733], [1.1, 3.578, 8.595], [8.564, 9.489, 8.684], [5.426, 1.963, 6.596], [7.393, 10.121, 10.98], [5.465, 10.006, 18.111], [9.339, 2.092, 8.323], [1.422, 2.11, 6.488], [8.844, 5.83, 5.721], [1.598, 0.598, 7.069], [4.147, 8.356, 12.805], [0.208, 9.413, 12.277], [9.909, 5.393, 11.73], [9.036, 8.365, 6.38], [4.141, 3.991, 10.655], [6.899, 2.22, 7.161], [4.771, 6.867, 16.494], [2.257, 0.732, 8.547], [4.53, 5.61, 10.912], [8.5, 9.169, 10.299], [7.51, 6.721, 7.816], [4.508, 1.939, 7.95], [8.569, 0.456, 6.427], [2.603, 2.012, 11.681], [8.411, 6.06, 11.329], [5.689, 4.797, 7.342], [2.264, 1.775, 14.221], [2.621, 10.382, 6.033], [6.006, 6.187, 8.114], [9.541, 4.578, 6.437], [8.461, 1.982, 6.942], [3.212, 6.581, 11.066], [5.427, 6.095, 9.631], [7.987, 6.43, 12.908], [9.264, 9.726, 7.216], [1.487, 1.825, 12.839], [4.092, 2.447, 11.229], [1.624, 3.633, 7.042], [10.0, 9.55, 10.843], [8.335, 7.75, 13.808], [5.227, 0.574, 5.781], [5.319, 5.766, 12.342], [0.638, 4.596, 6.178], [0.616, 3.206, 12.806], [5.017, 7.252, 7.394], [8.392, 7.531, 10.59], [2.772, 7.456, 12.422], [9.304, 4.631, 8.07], [4.519, 5.859, 5.244], [5.155, 7.275, 5.767], [0.322, 10.137, 7.261], [10.34, 5.52, 16.627], [1.565, 8.548, 12.136], [6.736, 7.377, 5.383], [2.413, 6.506, 13.624], [4.384, 8.617, 5.346], [4.37, 9.854, 7.892], [7.583, 4.866, 10.706], [9.8, 3.132, 10.509], [9.799, 3.789, 12.045], [8.979, 3.137, 5.92], [5.48, 4.67, 18.378], [10.008, 3.449, 8.956], [9.58, 8.735, 13.326], [8.521, 3.171, 12.795], [3.752, 2.864, 22.236], [2.197, 6.793, 19.567], [8.995, 1.453, 21.75], [3.754, 1.491, 23.71], [2.005, 3.982, 21.933], [2.238, 8.104, 18.096], [0.253, 2.867, 22.231], [7.295, 2.574, 20.126], [5.401, 1.091, 19.593], [3.694, 5.388, 19.967], [5.5, 1.453, 21.75], [3.75, 6.751, 23.681], [4.02, 0.625, 16.178], [0.212, 7.478, 19.966], [7.222, 0.018, 19.837], [2.007, 9.238, 21.922], [5.427, 6.371, 19.64], [8.56, 10.24, 17.623], [7.252, 4.312, 23.754], [1.661, 5.018, 18.576], [3.749, 4.309, 23.756], [0.256, 8.121, 22.202], [5.5, 5.46, 23.32], [9.001, 3.978, 21.939], [7.774, 4.894, 16.641], [3.758, 9.547, 23.74], [9.005, 0.197, 23.328], [0.194, 3.712, 18.017], [5.5, 3.979, 21.944], [0.254, 4.312, 23.748], [7.255, 8.118, 22.206], [3.551, 4.05, 18.43], [0.252, 6.751, 23.674], [5.498, 6.706, 21.728], [3.881, 2.636, 20.022], [8.876, 6.507, 19.719], [5.51, 9.236, 21.925], [2.005, 6.711, 21.724], [4.159, 8.299, 16.061], [8.907, 2.449, 17.974], [7.25, 1.493, 23.711], [0.257, 9.549, 23.74], [0.254, 1.492, 23.701], [8.919, 1.145, 19.546], [3.756, 8.119, 22.203], [7.25, 6.752, 23.682], [7.316, 3.885, 18.531], [3.903, 7.859, 20.112], [5.351, 2.305, 12.22], [3.736, 3.214, 16.41], [8.996, 6.708, 21.724], [7.259, 9.548, 23.745], [7.17, 5.362, 19.994], [6.563, 2.061, 15.091], [0.158, 0.052, 19.54], [2.004, 5.46, 23.312], [8.616, 7.264, 17.785], [7.25, 2.865, 22.237], [0.187, 2.624, 20.032], [7.137, 9.047, 18.347], [9.002, 5.459, 23.314], [3.636, 5.86, 17.057], [7.262, 7.886, 20.027], [5.507, 0.197, 23.329], [2.008, 1.455, 21.748], [2.244, 1.752, 16.188], [9.005, 9.236, 21.922], [2.008, 0.197, 23.326], [3.484, 0.169, 19.35], [1.785, 1.181, 19.704], [3.519, 9.567, 17.476], [5.805, 7.298, 17.763], [1.702, 0.029, 17.034], [6.552, 4.166, 13.841], [0.486, 2.866, 16.154], [5.94, 2.193, 17.991], [1.93, 5.146, 15.327], [8.734, 7.156, 15.267], [6.868, 8.483, 13.798], [5.396, 7.22, 13.561], [5.653, 10.349, 12.699], [0.571, 0.456, 12.75], [7.333, 2.41, 10.612], [0.086, 8.88, 17.662], [1.998, 2.503, 18.189], [5.483, 6.259, 15.131], [8.81, 1.598, 15.709], [5.244, 1.986, 16.28], [9.271, 4.76, 18.972]]}, "structure_after_r2SCAN": {"cell_angstrom": [10.5, 10.5, 29.0], "elements": "Si O Si Si Si O O Si O O Si O O O O O Si O Si O O O O Si O Si Si O O O O Si O O O Si Si Si O O O Si Si Si Si O Si O O O O O O Si O O Si O O O O O O O O O Si O O Si O O Hf Hf O O O O Hf O Hf O O O O O O O Hf O O O O Hf Hf O O O Hf Hf O O Hf Hf O O O Hf O O O O O O O Hf Hf O Hf O O O O O O O O Hf O Hf O Hf Hf O O Hf O Hf O Hf O Hf Hf O O Sr O O Sr O O Ga Sr O Sr Sr O O Sr Ga O", "tags": "00010100000110000111010101100011010000111011011010101100001101001110101121222121112211121121222212212221221122112221221111221112121121122122111111111111111111111", "positions_angstrom": [[4.517, 4.554, 6.235], [3.075, 4.313, 6.928], [4.161, 9.939, 6.252], [9.321, 5.898, 16.29], [8.043, 7.101, 6.318], [4.451, 1.043, 10.197], [4.951, 3.144, 5.579], [3.866, 0.668, 8.733], [1.1, 3.578, 8.595], [8.564, 9.489, 8.684], [5.426, 1.963, 6.596], [7.61, 10.081, 11.076], [6.037, 9.777, 17.772], [9.339, 2.092, 8.323], [1.422, 2.11, 6.488], [8.844, 5.83, 5.721], [1.598, 0.598, 7.069], [4.361, 8.329, 12.799], [0.357, 9.36, 12.167], [10.049, 5.355, 11.641], [9.036, 8.365, 6.38], [4.238, 3.981, 10.616], [6.899, 2.22, 7.161], [5.274, 6.627, 16.354], [2.257, 0.732, 8.547], [4.606, 5.59, 10.893], [8.615, 9.099, 10.288], [7.51, 6.721, 7.816], [4.508, 1.939, 7.95], [8.569, 0.456, 6.427], [2.611, 2.085, 11.467], [8.518, 5.989, 11.241], [5.689, 4.797, 7.342], [2.557, 1.492, 13.947], [2.621, 10.382, 6.033], [6.006, 6.187, 8.114], [9.541, 4.578, 6.437], [8.461, 1.982, 6.942], [3.307, 6.577, 11.065], [5.509, 6.101, 9.638], [8.089, 6.388, 12.796], [9.264, 9.726, 7.216], [1.617, 1.746, 12.686], [4.168, 2.421, 11.148], [1.624, 3.633, 7.042], [10.179, 9.393, 10.712], [8.533, 7.664, 13.715], [5.227, 0.574, 5.781], [5.414, 5.739, 12.297], [0.638, 4.596, 6.178], [0.728, 3.127, 12.84], [5.017, 7.252, 7.394], [8.488, 7.452, 10.491], [2.958, 7.486, 12.425], [9.304, 4.631, 8.07], [4.519, 5.859, 5.244], [5.155, 7.275, 5.767], [0.322, 10.137, 7.261], [10.858, 5.455, 16.355], [1.781, 8.607, 12.114], [6.736, 7.377, 5.383], [2.565, 6.562, 13.637], [4.384, 8.617, 5.346], [4.37, 9.854, 7.892], [7.712, 4.747, 10.683], [9.906, 3.05, 10.509], [9.955, 3.767, 12.0], [8.979, 3.137, 5.92], [6.057, 4.371, 18.113], [10.008, 3.449, 8.956], [9.749, 8.659, 13.2], [8.706, 3.174, 12.819], [4.328, 2.523, 21.976], [2.782, 6.505, 19.267], [9.572, 1.112, 21.49], [4.331, 1.15, 23.45], [2.581, 3.641, 21.674], [2.794, 7.904, 17.856], [0.83, 2.526, 21.971], [7.86, 2.236, 19.846], [5.981, 0.793, 19.336], [4.257, 5.062, 19.753], [6.077, 1.112, 21.49], [4.326, 6.41, 23.421], [4.572, 0.369, 15.754], [0.796, 7.147, 19.687], [7.722, -0.311, 19.651], [2.584, 8.897, 21.662], [5.994, 6.042, 19.405], [9.157, 9.894, 17.601], [7.829, 3.971, 23.494], [2.212, 4.712, 18.33], [4.326, 3.968, 23.496], [0.832, 7.781, 21.942], [6.077, 5.119, 23.06], [9.577, 3.638, 21.679], [8.377, 4.558, 16.327], [4.335, 9.207, 23.48], [9.582, -0.144, 23.068], [0.775, 3.362, 17.889], [6.077, 3.638, 21.684], [0.831, 3.971, 23.489], [7.832, 7.777, 21.946], [4.13, 3.735, 18.241], [0.828, 6.41, 23.414], [6.074, 6.366, 21.468], [4.478, 2.326, 19.783], [9.452, 6.221, 19.466], [6.086, 8.895, 21.665], [2.581, 6.37, 21.464], [4.686, 8.038, 15.813], [9.474, 2.145, 17.688], [7.826, 1.153, 23.451], [0.833, 9.208, 23.48], [0.831, 1.152, 23.441], [9.459, 0.763, 19.235], [4.333, 7.778, 21.944], [7.826, 6.411, 23.422], [7.902, 3.577, 18.308], [4.491, 7.54, 19.839], [5.382, 2.248, 12.192], [4.29, 2.983, 16.144], [9.573, 6.367, 21.465], [7.836, 9.208, 23.485], [7.754, 5.041, 19.742], [6.956, 1.801, 14.715], [0.742, -0.278, 19.295], [2.58, 5.119, 23.053], [9.082, 6.986, 17.569], [7.826, 2.524, 21.977], [0.773, 2.297, 19.76], [7.66, 8.75, 18.15], [9.579, 5.118, 23.055], [4.152, 5.681, 17.031], [7.811, 7.554, 19.802], [6.084, -0.144, 23.069], [2.585, 1.114, 21.488], [2.782, 1.537, 15.916], [9.581, 8.896, 21.663], [2.584, -0.144, 23.066], [4.069, -0.133, 19.086], [2.348, 0.832, 19.453], [4.063, 9.347, 17.206], [6.353, 7.04, 17.548], [2.275, -0.189, 16.773], [6.594, 4.046, 13.61], [1.129, 2.78, 15.955], [6.504, 1.911, 17.725], [2.433, 5.053, 15.288], [9.064, 6.99, 15.085], [7.081, 8.4, 13.861], [5.612, 7.174, 13.533], [5.764, 10.432, 13.229], [0.606, 0.451, 12.586], [7.494, 2.088, 10.672], [0.636, 8.593, 17.288], [2.608, 2.18, 17.955], [5.848, 5.981, 14.963], [9.328, 2.25, 15.097], [5.784, 1.742, 16.052], [9.845, 4.48, 18.703]]}, "run_times": ["melt and quench of 2 cells with the learned potential PET-MAD, 64 runs (161 atoms): 2,079 to 7,228 s each on 4 vCPUs (AMD EPYC, Intel Xeon).", "r²SCAN relaxation, 128 runs (161 atoms): 100 to 903 s each on 16 vCPUs (AMD EPYC, Intel Xeon).", "HSE06 single point, 4 runs (161 atoms): 386 to 603 s each on 16 vCPUs (AMD EPYC)."]}